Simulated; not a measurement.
{"formula": "Ba3CrO6", "space_group": "Cmc2_1", "property": "piezoelectric response", "method": {"name": "r²SCAN, from the Berry phases and stresses of strained cells, the Born charges and the vibrations at Γ, at 0 K", "program": "dft", "known_error": "In our tests of r²SCAN on three crystals like wurtzite, d₃₃ was 2 to 20% from the measured one, and a soft crystal's coefficients, or those whose electrons' and atoms' parts largely cancel, can be much further off."}, "notes": ["The coefficients are the independent ones of one domain, in Voigt's notation, with x along a and y in the plane of a and b. e is for a held strain, and d for a free crystal. Both change sign in the inverted crystal."], "caution": "Some of these results are doubtful; see the notes after them.", "values": {"largest_longitudinal_e_C_per_m2": 0.14, "largest_longitudinal_d_pC_per_N": 0.7, "largest_shear_d_pC_per_N": null, "size_of_hydrostatic_d_pC_per_N": 4.0, "largest_longitudinal_g_mV_m_per_N": 5.9, "largest_thickness_coupling_k2_percent": 0.2, "largest_shear_thickness_coupling_k2_percent": 0.1, "largest_clamped_film_e31f_C_per_m2": 0.11, "largest_harvesting_figure_GPa": 0.1, "e_C_per_m2": {"e15": 0.0, "e24": 0.04, "e31": -0.14, "e32": -0.15, "e33": -0.14}, "d_pC_per_N": null, "elastic_constants_GPa": {"C11": 55.1, "C12": 25.0, "C13": 25.6, "C22": 50.0, "C23": 25.6, "C33": 83.6, "C44": 12.5, "C55": 15.7, "C66": 14.0}}, "structure": {"cell": {"a": 10.083, "b": 12.743, "c": 6.285}, "sites": [["Ba", "4a", 0, 0.0964, 0], ["Ba", "8b", 0.206, 0.4017, 0.0157], ["Cr", "4a", 0, 0.3142, 0.5646], ["O", "4a", 0, 0.3038, 0.3037], ["O", "4a", 0, 0.4385, 0.6426], ["O", "8b", 0.1315, 0.2579, 0.6694], ["O", "8b", 0.1624, 0.0046, 0.2599]], "relaxed_in": "r²SCAN", "starting_structure": "a calculated one from the Alexandria database"}, "ground_state": {"method": "r²SCAN", "program": "dft", "energy_above_hull_meV_per_atom": 18, "magnetic_order": "none"}, "notes_on_the_results": {"notes": ["Strain coefficients, for a free crystal, as calculated but too unsure to count: d₁₅ = 0.1, d₂₄ = 3.0, d₃₁ = −1.3, d₃₂ = −2.1 and d₃₃ = −0.6 pC/N.", "The longitudinal e is largest in size along c, at −0.14 C/m². Of that, +0.36 comes from the electrons with the atoms held, and −0.50 from the atoms' shifts.", "A plate's most nearly longitudinal thickness vibration has a coupling k² of up to 0.2%, with the plate's normal along c. Along it, the static permittivity with the cell held is 14.6, and the stiffness against stretching is 84 GPa. A shear thickness vibration's k² is up to 0.1%, with the normal along b. Its motion is along (x, y, z) = (0.00, 0.00, 1.00), with an e of 0.04 C/m² in size and a stiffness at zero field of 12.5 GPa. The static permittivity along that normal is 9.0.", "In a film that its substrate holds in the plane, the transverse coefficient e₃₁,f, which is the charge on its faces for a stretch in the plane, is up to 0.11 C/m² in size, with the film's normal along c. With that normal, e₃₁,f is −0.11 C/m² for a stretch along (x, y, z) = (0.00, 1.00, 0.00), against −0.10 for one across that. Of the −0.11, −0.25 comes from the electrons with the atoms held, and +0.14 from the atoms' shifts, to which the vibration at 895 cm⁻¹ (69% O and 31% Cr, by kinetic energy) gives +0.11. The harvesting figure e₃₁,f²/ε is up to 0.10 GPa, with the normal along c, where the film's relative permittivity is 14.6.", "The strain coefficients d are too unsure to count one by one, since together they would change by more than a quarter with C₁₁, C₂₂, … C₆₆ each 1 GPa stiffer and the vibrations stiffer by their likely error. Most of that change comes from the vibrations, the lowest of which is at 35 cm⁻¹. So stiffened, the largest shear coefficient would be 1.7 pC/N. The largest longitudinal d is less sensitive, and is 0.7 pC/N in size, with the field along (x, y, z) = (0.55, 0.00, 0.84). A plate's largest voltage coefficient g is less sensitive, and is 5.9 mV m/N in size, with the field along (x, y, z) = (0.70, 0.00, 0.71). The hydrostatic coefficient, which is the polarisation that an equal pressure on all sides gives, is less sensitive, and is 4.0 pC/N in size. For a field along the polar axis, in whichever sense gives the larger result, the least of the three principal strain coefficients is 0.6 pC/N. That is no further from zero than its error of 0.8 pC/N, so its sign isn't settled.", "Those oversensitive figures came out as follows: the largest shear coefficient 3.0 pC/N.", "The electrons' and the atoms' parts largely cancel, so e and the figures that follow from it are rough.", "The remaining notes are on the crystal's structure and ground state.", "At its size, the gap in r²SCAN is typically 20 to 40% too narrow, by our tests, and can be under half the real one."]}, "run_times": {"this_property": ["r²SCAN DFPT Γ-point phonons, permittivity and Born charges with their ground state (20 atoms, 54 k-points, further k-points of its own for the field's response): 1.8 min on 16 vCPUs (AMD EPYC).", "r²SCAN single point with Berry-phase polarisation, 7 runs (20 atoms, 288 k-points): 27 to 46 s each on 16 vCPUs (AMD EPYC), summing to 4.4 min.", "Together these used 99 vCPU-minutes."]}}